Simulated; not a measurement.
{"title": "an adsorbed PtF₅ taking F from the terrace, and leaving as PtF₆, on Pt(111) with 4 F on the cell's terrace", "sort": "a metal adatom's uptake of a ligand, and its desorption", "process": "chemical etching, by neutral molecules or atoms in a vacuum, with no ions, light or solvent", "equation": "*PtF₅ + *F → PtF₆(g)", "notation": "A star marks an atom or group that is bound to the metal, and (g) one molecule in the gas. The adatom is written with every ligand that touches it, whether or not that also touches the terrace.", "surface": "Pt(111), with one Pt adatom as *PtF₅, and 4 further F on the terrace in each cell (3.7 per nm²). A learned potential relaxed 240 arrangements, and DFT 3 of the lowest that have just those ligands on the adatom, a further F near it and a whole terrace. The lowest that kept those ligands and the terrace in DFT began the search for paths. But the energies count from a form that r²SCAN+rVV10 puts about 0.05 eV lower. It came from a later check, which compared the minima that DFT had already met with any new ones that a learned potential proposed and DFT relaxed, with the further F at any distance. Another may be lower still.", "series": [{"series": "A metal's adatom takes a ligand from the terrace and desorbs (the element that it takes: F; the atoms of that element that it already has: 5; its other ligands, which are O atoms: 0; the atoms of that element on the cell's terrace: 4)", "what_changes": "the metal and its face", "here": "Pt on Pt(111)"}, {"series": "A metal's adatom takes a ligand from the terrace and desorbs (the metal and its face: Pt on Pt(111); the element that it takes: F; its other ligands, which are O atoms: 0; the atoms of that element on the cell's terrace: 4)", "what_changes": "the atoms of that element that it already has", "here": 5}, {"series": "A metal's adatom takes a ligand from the terrace and desorbs (the metal and its face: Pt on Pt(111); the element that it takes: F; the atoms of that element that it already has: 5; its other ligands, which are O atoms: 0)", "what_changes": "the atoms of that element on the cell's terrace", "here": 4}], "method": {"slab": "The slab was cut from the bulk crystal, with 4 atomic layers. The lowest 2 are held at the bulk's places. For this record DFT relaxed all but the 32 held atoms of the slab's 74 (Pt₆₅F₉), in a periodic cell of 11.10 by 11.10 Å at 120° (1.07 nm²) that is 25 Å high.", "dft": "Plane-wave PAW DFT in our DFT code, with a cutoff of 570 eV (around which the plane waves fade out), a 3×3 mesh of k-points centred on Γ, Gaussian smearing of 0.2 eV and a dipole correction. Each gas is one molecule in a box, at the same cutoff. Structures were converged on r²SCAN+rVV10's own forces, to 0.03 eV/Å unless a doubt says otherwise, by our optimiser, in which a learned potential only chooses the next point. Each energy is then a single point with a search for lower electronic states, magnetic ones included. The values in rev-vdW-DF2 and RPBE are such single points on r²SCAN+rVV10's structures, and not those methods' own minima or saddles. RPBE has no dispersion term, so can put a state that dispersion binds, as it does a large adsorbed molecule, far too high. VASP 6.6.1 repeated r²SCAN+rVV10's single points, with its own PAW datasets and a cutoff of 600 eV.", "search": "Paths were searched with the potential PET-MAD (PET-MAD-S 1.6, learned from r²SCAN without spin), with D3(BJ) added. From 4 choices of reacting atoms it relaxed 284 poses with the bonds half made, tried to climb from 6 of them to saddles, and drove the bonds from 78 other starts, and found 10 paths, repeats included. The choices were of these sorts: with F pulled along the terrace; with F pulled off the terrace. One of the lowest paths was then tried in DFT. A path, or another reaction altogether, may exist. Beside those counts, a second search from 22 new starts, with another learned potential, offered DFT no further path.", "zero_point_terms": "They are harmonic, from the vibrations of 10 atoms at and around the reacting bonds, with all the others held.", "warnings": "The optimiser's points go through the program's interface for dynamics, which can warn of a trajectory's energy whenever the search jumps to an unrelated structure. A real change of electronic state at a given structure shows against its single point, and is then listed as a doubt."}, "known_errors": ["This sort of step hasn't been checked against measurements. In a related check of 14 measured bonds of H, O, Cl and I atoms to metals, r²SCAN+rVV10 overbound by a mean 12% (28% in the four with a halogen), where RPBE erred by 5%.", "In 25 such steps whose site and path were searched again, from other seeds and harder, the barrier moved by a mean 0.09 eV (16%). It fell by 0.1 to 0.2 eV in four, and rose by 0.1 to 0.5 eV in six. ", "Energies are electronic ones, extrapolated to no smearing, with no zero-point, thermal or entropy terms and no spin–orbit coupling. They hold for this slab and coverage, and the slab's size wasn't varied for this case.", "The adatom stands for one that a step edge, an ion or earlier etching has supplied, and the cost of making it isn't included. Real metals often etch through a thicker reacted layer, or as dimers and trimers, which weren't calculated."], "doubts": ["The leaving molecule has an open shell, for which semilocal DFT without spin–orbit coupling is less sure. That bears only on the energies to the gas.", "Some of these results are doubtful; see the notes after them."], "reacting_bonds": {"mechanism_searched": "The adatom binds one more F, which may also stay bound to the terrace. The path ends at the adsorbed PtF₆, if that has a minimum, and the desorption is then given only as an energy.", "bonds_to_form": ["Pt65–F71"], "bonds_free_to_break_or_stay": ["Pt51–F71", "Pt55–F71"]}, "outcome": "No path for this step was found, so the barrier is unknown. The search ended thus: “It reacted in another way first.” The product is the lowest that a separate search with the potential found, relaxed by DFT.", "values": [{"quantity": "barrier", "definition": "No path was found.", "eV": null}, {"quantity": "reaction energy", "definition": "The energy of the products apart less that of the surface before the step. It's negative where the step releases energy. The surface after is the lowest of 3 relaxed forms.", "eV": {"r²SCAN+rVV10": 3.81, "rev-vdW-DF2": 2.79, "RPBE": 1.09, "r²SCAN+rVV10 in VASP": 3.85}, "agreement": "The slab's 2 methods with dispersion agree on the sign, and span 1.02 eV, or 27% of r²SCAN+rVV10's value. RPBE, without dispersion, has the same sign as r²SCAN+rVV10.", "zero_point_term_to_add_eV": {"r²SCAN+rVV10": 0.0}}, {"quantity": "reaction energy to the lowest adsorbed product found", "definition": "The energy of the lowest adsorbed product of a separate search, to which no path was calculated, less that of the surface before the step. In it the adatom is clear of the terrace, and has F at 1.88 Å (clear of the terrace), F at 1.88 Å (clear of the terrace), F at 1.88 Å (clear of the terrace), F at 2.01 Å (on 1 terrace atom), F at 2.02 Å (on 1 terrace atom) and F at 2.02 Å (on 1 terrace atom).", "eV": {"r²SCAN+rVV10": 0.23, "rev-vdW-DF2": 0.12, "RPBE": -0.3, "r²SCAN+rVV10 in VASP": 0.22}, "agreement": "The slab's 2 methods with dispersion agree on the sign, and span 0.11 eV, or 48% of r²SCAN+rVV10's value. RPBE, without dispersion, has the opposite sign to r²SCAN+rVV10."}, {"quantity": "desorption energy from the lowest adsorbed product found", "definition": "The energy of the products apart less that of this adsorbed product. No barrier to it was searched for.", "eV": {"r²SCAN+rVV10": 3.58, "rev-vdW-DF2": 2.67, "RPBE": 1.4, "r²SCAN+rVV10 in VASP": 3.63}, "agreement": "The slab's 2 methods with dispersion agree on the sign, and span 0.91 eV, or 25% of r²SCAN+rVV10's value. RPBE, without dispersion, has the same sign as r²SCAN+rVV10."}], "notes": ["In the surface after the step the other adsorbed F atoms are in the lowest arrangement that was relaxed for this record, so the energies to the gas include their rearranging."], "states": {"about": "All of these are r²SCAN+rVV10's, unless a key names another method. An atom's number is its place in the cell, and a bonded neighbour is any atom within about 1.3 times the sum of the covalent radii, which at a saddle can be a mere contact. Energies count from the surface before the step, with any arriving gas far away. Atoms' moments are Hirshfeld's. Where a molecule has no bound empty level, its LUMO is a state of its box. A d band's centre is taken from 10 eV below the Fermi level to 5 eV above. The dipole is the whole cell's, and is positive where its positive end is on top.", "in_order": [{"state": "the surface before the step", "is": "a minimum", "energy_eV": 0.0, "lengths_Å": {"Pt65–F71": 6.05, "Pt51–F71": 4.51, "Pt55–F71": 2.2}, "bonded_neighbours_Å": {"Pt51": "9 Pt at 2.68 to 3.00", "Pt55": "F71 2.20, 8 Pt at 2.63 to 2.85", "Pt65": "F66 1.92, F67 1.93, F68 1.97, F69 1.97, F70 1.99, Pt52 2.54", "F71": "Pt59 2.13, Pt55 2.20"}, "bader_charges_e": {"Pt51": 0.06, "Pt55": 0.21, "Pt65": 1.72, "F71": -0.56}, "work_function_eV": 8.03, "d_band_centres_from_the_fermi_level_eV": {"Pt51": -2.47, "Pt55": -2.61, "Pt65": -2.54}, "dipole_e_Å": -1.29}, {"state": "the surface after the step", "is": "a minimum", "bonded_neighbours_Å": {"Pt51": "9 Pt at 2.73 to 2.80", "Pt55": "F73 1.94, 9 Pt at 2.78 to 2.82"}, "bader_charges_e": {"Pt51": -0.01, "Pt55": 0.34}, "work_function_eV": 6.95, "dipole_e_Å": -0.67}, {"state": "the leaving gas", "is": "a molecule of PtF₆", "lengths_Å": {"Pt65–F71": 1.86}, "bonded_neighbours_Å": {"Pt65": "F68 1.86, F69 1.86, F67 1.86, F71 1.86, F70 1.86, F66 1.86", "F71": "Pt65 1.86"}, "bader_charges_e": {"Pt65": 2.54, "F71": -0.42}, "moments_muB": {"molecule": 2.0, "Pt65": 0.91, "F66": 0.18, "F67": 0.18, "F68": 0.18}, "homo_lumo_gap_eV": {"r²SCAN+rVV10": 0.29}}]}, "structures": {"about": "Positions in Å of the reacting groups and the atoms that hold them, with the vacuum along +z. The minima and saddles are r²SCAN+rVV10's. The slab is periodic in its plane, so two bonded atoms may be printed a cell apart.", "the surface before the step": "Pt49 -0.02 6.93 12.82; Pt51 2.76 2.27 12.86; Pt52 1.42 4.59 12.74; Pt53 2.87 7.10 12.80; Pt55 5.52 2.30 12.82; Pt56 4.19 4.67 12.89; Pt59 -2.74 2.33 12.88; Pt65 1.78 5.29 15.16; F66 0.85 3.63 15.42; F67 1.96 5.62 17.05; F68 0.12 6.34 15.00; F69 3.54 4.40 15.08; F70 2.74 7.02 14.90; F71 6.96 2.24 14.47", "the surface after the step": "Pt49 0.01 6.43 12.78; Pt51 2.76 1.61 12.78; Pt52 1.41 4.01 12.78; Pt53 2.77 6.39 12.78; Pt55 5.55 1.61 12.85; Pt56 4.15 4.03 12.78; Pt59 -2.77 1.61 12.75"}, "notes_on_the_results": {"doubts": ["The program warned of the electronic state or energy of the surface after the step (unconfirmed nonmagnetic state)."]}, "run_times": ["search for an adatom's site with the learned potential PET-MAD and D3(BJ), 2 runs (74 atoms): 1,182 to 1,248 s each on 16 vCPUs (AMD EPYC).", "r²SCAN+rVV10 relaxation in our DFT code, with the learned potential PET-MAD choosing the steps, 11 runs (67 to 74 atoms): 162 to 1,471 s each on 16 vCPUs (AMD EPYC, AMD EPYC 9755, Intel Xeon).", "r²SCAN+rVV10 single point in our DFT code, with a search for lower electronic states, 11 runs (67 to 74 atoms): 873 to 3,755 s each on 16 vCPUs (AMD EPYC, AMD EPYC 9755, Intel Xeon).", "r²SCAN+rVV10 relaxations of a molecule in our DFT code, from several shapes and spins (7 atoms): 653 s on 8 vCPUs (AMD EPYC).", "starts for a second search with the learned potential PET-MAD and D3(BJ), 3 runs (74 atoms): 342 to 602 s each on 8 vCPUs (AMD EPYC, Intel Xeon).", "searches for saddles and their ends with a learned potential, and not DFT, 3 runs (74 atoms): 117 to 137 s each on one shared H100.", "search for the step's paths with the learned potential PET-MAD and D3(BJ), 3 runs (74 atoms): 2,782 to 9,749 s each on 16 vCPUs (AMD EPYC, Intel Xeon).", "single points on a second search's paths with the learned potential PET-MAD and D3(BJ) (74 atoms): 49 s on 4 vCPUs (AMD EPYC).", "r²SCAN+rVV10 search for saddles and their ends in our DFT code, with the learned potential PET-MAD choosing the steps, 2 runs (74 atoms): 4,542 to 21,515 s each on 16 vCPUs (AMD EPYC, Intel Xeon).", "search for the lowest product with the learned potential PET-MAD and D3(BJ) (74 atoms): 126 s on 16 vCPUs (AMD EPYC).", "relaxations with the learned potential PET-MAD and D3(BJ) (67 atoms): 218 s on 8 vCPUs (AMD EPYC).", "r²SCAN+rVV10 relaxation of a molecule in our DFT code, with the learned potential PET-MAD choosing the steps (7 atoms): 207 s on 8 vCPUs (Intel Xeon).", "r²SCAN+rVV10 single point of a molecule in our DFT code, with a search for lower electronic states (7 atoms): 229 s on 8 vCPUs (Intel Xeon).", "r²SCAN+rVV10 relaxation of a molecule in our DFT code, with the learned potential PET-MAD choosing the steps (7 atoms): 119 s on 16 vCPUs (AMD EPYC).", "r²SCAN+rVV10 single point of a molecule in our DFT code, with a search for lower electronic states (7 atoms): 64 s on 16 vCPUs (AMD EPYC).", "rev-vdW-DF2 single point of a molecule in our DFT code, with a search for lower electronic states (7 atoms): 93 s on 8 vCPUs (Intel Xeon).", "RPBE single point of a molecule in our DFT code, with a search for lower electronic states (7 atoms): 50 s on 8 vCPUs (Intel Xeon).", "rev-vdW-DF2 single point in our DFT code, with a search for lower electronic states, 3 runs (67 to 74 atoms): 693 to 985 s each on 16 vCPUs (AMD EPYC, AMD EPYC 9755, Intel Xeon).", "RPBE single point in our DFT code, with a search for lower electronic states, 3 runs (67 to 74 atoms): 463 to 806 s each on 16 vCPUs (AMD EPYC, AMD EPYC 9755).", "r²SCAN+rVV10 force constants by finite differences in our DFT code, 2 runs (67 to 74 atoms): 459 to 4,944 s each on 16 vCPUs (AMD EPYC, Intel Xeon Platinum 8488C).", "r²SCAN+rVV10 force constants by finite differences in our DFT code (7 atoms): 741 s on 8 vCPUs (Intel Xeon)."]}